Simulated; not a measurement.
{"formula": "SnGeVO6", "space_group": "P4_2nm", "property": "infrared spectrum", "method": {"name": "r²SCAN+U (U = 1 eV on V), from the harmonic vibrations at Γ and the Born charges, with those charges from Berry phases, and with the electronic permittivity in HSE06", "program": "dft", "known_error": "In our tests of r²SCAN on 200 measured infrared and Raman lines of 41 crystals, half of the frequencies were within 1.6% and nine in ten within 7%, soft ones worst, but no intensity was compared with a measurement; none of those tests was on a magnet."}, "notes": ["In our tests HSE06's electronic permittivity was 5% below the measured one in MnO, and 7 to 25% below PBEsol+U's in four oxides.", "By symmetry, the optical modes are 3B1 + 9B2, seen in Raman spectra alone; 8A1 + 14E, seen in both Raman and infrared spectra; and 3A2, seen in neither.", "Only a few kinds of bond are examined in naming a mode's motion, so it may also stretch others.", "The lines are at their harmonic, transverse frequencies. Stability away from Γ wasn't calculated. Intensities are areas, averaged over directions and for a mole of the formula as it's written. A relative one has the largest as 100, and is null where symmetry forbids the line. Brackets give the direction of the field that is absorbed. Only the main shares of the kinetic energy are given.", "The values leave out spin–orbit coupling.", "The remaining notes are on the crystal's structure and ground state.", "r²SCAN+U can choose the wrong magnetic order, or give one to a crystal that really has none.", "A U can give moments to a compound with one d electron that really has none, as it does the metal SrVO₃, and VO₂, whose ions really pair."], "values": {"infrared_active_lines": 22, "strongest_line_cm-1": 417, "its_intensity_km_per_mol": 3580, "total_intensity_km_per_mol": 11295, "highest_polar_longitudinal_frequency_cm-1": 811, "lines": [{"frequency_cm-1": 122, "symmetry": "E (⊥ c)", "relative_intensity": 1, "raman_active": true, "kinetic_energy": "Sn 79%"}, {"frequency_cm-1": 147, "symmetry": "E (⊥ c)", "relative_intensity": 11, "raman_active": true, "kinetic_energy": "Ge 54%, V 37%"}, {"frequency_cm-1": 150, "symmetry": "B1", "relative_intensity": null, "raman_active": true, "kinetic_energy": "O 100%"}, {"frequency_cm-1": 166, "symmetry": "B2", "relative_intensity": null, "raman_active": true, "kinetic_energy": "Sn 55%, Ge 25%"}, {"frequency_cm-1": 222, "symmetry": "E (⊥ c)", "relative_intensity": 62, "raman_active": true, "kinetic_energy": "O 65%, Sn 30%"}, {"frequency_cm-1": 234, "symmetry": "A2", "relative_intensity": null, "raman_active": false, "kinetic_energy": "O 100%"}, {"frequency_cm-1": 244, "symmetry": "E (⊥ c)", "relative_intensity": 38, "raman_active": true, "kinetic_energy": "Ge 28%, O 27%, Sn 24%"}, {"frequency_cm-1": 271, "symmetry": "B2", "relative_intensity": null, "raman_active": true, "kinetic_energy": "Ge 44%, Sn 33%, O 18%"}, {"frequency_cm-1": 272, "symmetry": "A2", "relative_intensity": null, "raman_active": false, "kinetic_energy": "O 100%"}, {"frequency_cm-1": 301, "symmetry": "A1 (∥ c)", "relative_intensity": 0, "raman_active": true, "kinetic_energy": "Sn 55%, Ge 36%"}, {"frequency_cm-1": 306, "symmetry": "E (⊥ c)", "relative_intensity": 0, "raman_active": true, "kinetic_energy": "V 47%, Ge 44%"}, {"frequency_cm-1": 313, "symmetry": "E (⊥ c)", "relative_intensity": 7, "raman_active": true, "kinetic_energy": "O 78%, V 15%"}, {"frequency_cm-1": 323, "symmetry": "E (⊥ c)", "relative_intensity": 16, "raman_active": true, "kinetic_energy": "O 87%"}, {"frequency_cm-1": 331, "symmetry": "B2", "relative_intensity": null, "raman_active": true, "kinetic_energy": "V 54%, O 30%"}, {"frequency_cm-1": 364, "symmetry": "E (⊥ c)", "relative_intensity": 2, "raman_active": true, "kinetic_energy": "V 43%, Ge 28%"}, {"frequency_cm-1": 367, "symmetry": "B1", "relative_intensity": null, "raman_active": true, "kinetic_energy": "O 100%"}, {"frequency_cm-1": 375, "symmetry": "A1 (∥ c)", "relative_intensity": 2, "raman_active": true, "kinetic_energy": "V 51%, Ge 35%"}, {"frequency_cm-1": 417, "symmetry": "A1 (∥ c)", "relative_intensity": 100, "raman_active": true, "kinetic_energy": "O 65%, V 27%", "motion": "stretches V–O"}, {"frequency_cm-1": 420, "symmetry": "B1", "relative_intensity": null, "raman_active": true, "kinetic_energy": "O 100%"}, {"frequency_cm-1": 448, "symmetry": "A2", "relative_intensity": null, "raman_active": false, "kinetic_energy": "O 100%"}, {"frequency_cm-1": 466, "symmetry": "E (⊥ c)", "relative_intensity": 11, "raman_active": true, "kinetic_energy": "O 98%", "motion": "stretches Ge–O and V–O"}, {"frequency_cm-1": 491, "symmetry": "E (⊥ c)", "relative_intensity": 2, "raman_active": true, "kinetic_energy": "O 97%", "motion": "stretches V–O"}, {"frequency_cm-1": 508, "symmetry": "E (⊥ c)", "relative_intensity": 10, "raman_active": true, "kinetic_energy": "O 97%", "motion": "stretches V–O"}, {"frequency_cm-1": 544, "symmetry": "B2", "relative_intensity": null, "raman_active": true, "kinetic_energy": "O 97%", "motion": "stretches Ge–O and V–O"}, {"frequency_cm-1": 551, "symmetry": "E (⊥ c)", "relative_intensity": 0, "raman_active": true, "kinetic_energy": "O 97%"}, {"frequency_cm-1": 557, "symmetry": "A1 (∥ c)", "relative_intensity": 1, "raman_active": true, "kinetic_energy": "O 97%", "motion": "stretches Ge–O"}, {"frequency_cm-1": 601, "symmetry": "A1 (∥ c)", "relative_intensity": 0, "raman_active": true, "kinetic_energy": "O 99%", "motion": "stretches V–O"}, {"frequency_cm-1": 603, "symmetry": "B2", "relative_intensity": null, "raman_active": true, "kinetic_energy": "O 93%"}, {"frequency_cm-1": 615, "symmetry": "A1 (∥ c)", "relative_intensity": 0, "raman_active": true, "kinetic_energy": "O 99%"}, {"frequency_cm-1": 615, "symmetry": "E (⊥ c)", "relative_intensity": 4, "raman_active": true, "kinetic_energy": "O 96%", "motion": "stretches Ge–O"}, {"frequency_cm-1": 641, "symmetry": "E (⊥ c)", "relative_intensity": 48, "raman_active": true, "kinetic_energy": "O 90%"}, {"frequency_cm-1": 673, "symmetry": "B2", "relative_intensity": null, "raman_active": true, "kinetic_energy": "O 83%"}, {"frequency_cm-1": 684, "symmetry": "B2", "relative_intensity": null, "raman_active": true, "kinetic_energy": "O 85%", "motion": "stretches Ge–O and V–O"}, {"frequency_cm-1": 715, "symmetry": "B2", "relative_intensity": null, "raman_active": true, "kinetic_energy": "O 87%", "motion": "stretches V–O and Ge–O"}, {"frequency_cm-1": 749, "symmetry": "A1 (∥ c)", "relative_intensity": 0, "raman_active": true, "kinetic_energy": "O 99%", "motion": "stretches Ge–O and V–O"}, {"frequency_cm-1": 785, "symmetry": "A1 (∥ c)", "relative_intensity": 0, "raman_active": true, "kinetic_energy": "O 100%"}, {"frequency_cm-1": 815, "symmetry": "B2", "relative_intensity": null, "raman_active": true, "kinetic_energy": "O 100%"}]}, "structure": {"cell": {"a": 4.534, "c": 9.077}, "sites": [["Sn", "2a", 0, 0, 0], ["Ge", "2a", 0, 0, 0.3342], ["V", "2a", 0, 0, 0.6663], ["O", "4c", 0.1835, 0.1835, 0.4981], ["O", "4c", 0.2012, 0.2012, 0.178], ["O", "4c", 0.2051, 0.2051, 0.8273]], "relaxed_in": "r²SCAN+U (U = 1 eV on V)", "starting_structure": "a calculated one from the Alexandria database"}, "ground_state": {"method": "r²SCAN+U", "program": "dft", "energy_above_hull_meV_per_atom": 24, "magnetic_order": "antiferromagnetic"}, "notes_on_the_results": {"notes": ["The Born charges, as means over directions and each element's atoms, are 4.54 for Sn, 4.68 for Ge, 5.63 for V and −2.48 for O. A line's dipole needn't follow from the mean Born charges, since their principal values run from 4.15 to 6.89 for V and from −4.58 to −1.35 for O."]}, "run_times": {"this_property": ["r²SCAN+U finite-difference Γ-point phonons with their ground state (18 atoms, 72 k-points, spin-polarised): 5.7 min on 16 vCPUs (AMD EPYC).", "r²SCAN+U single point with Berry-phase polarisation, 22 runs (18 atoms, 196 k-points, spin-polarised): 11 to 40 s each on 16 vCPUs, summing to 9.7 min.", "HSE06 single point (18 atoms, 32 k-points, spin-polarised): 2.0 min on 16 vCPUs (AMD EPYC).", "HSE06 DFPT permittivity and Born charges with their ground state (18 atoms, 32 k-points, further k-points of its own for the field's response, spin-polarised): 4.0 min on 32 vCPUs (AMD EPYC).", "Together these used 6.7 vCPU-hours."]}}